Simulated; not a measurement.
{"formula": "Ti3Ni", "space_group": "Cmcm", "property": "plasma frequency and Fermi velocity", "method": {"name": "r²SCAN", "program": "The DFT code and BoltzTraP2 26.3.1", "known_error": "In our tests on 28 metals, its plasma frequencies missed the measured ones by 13% in the median and were mostly too high, most of all in the magnets Fe and FeSn, at 1.7 and 2.6 times the measured."}, "notes": ["BoltzTraP2 interpolated the bands from 275 irreducible k-points. The sums over the Fermi surface are at 300 K, without spin–orbit coupling. The plasma frequency is Drude's, unscreened. All electrons are taken to have one mean free path λ, which isn't calculated. Correlations that make electrons heavier are left out."], "structure": {"cell": {"a": 6.505, "b": 9.268, "c": 4.047}, "sites": [["Ti", "4c", 0, 0.1048, 0.25], ["Ti", "8g", 0.2113, 0.384, 0.25], ["Ni", "4c", 0, 0.6736, 0.25]], "relaxed_in": "r²SCAN", "starting_structure": "a calculated one from the Open Quantum Materials Database"}, "values": {"plasma_frequency_eV": 2.87, "rms_fermi_velocity_1e5_m_per_s": 2.44, "resistivity_times_mean_free_path_1e-16_ohm_m2": 15.8, "lowest_plasma_frequency_eV": 2.34, "highest_plasma_frequency_eV": 3.11, "resistivity_times_mean_free_path_along_best_axis_1e-16_ohm_m2": 13.1, "resistivity_times_mean_free_path_along_worst_axis_1e-16_ohm_m2": 23.5}, "ground_state": {"method": "r²SCAN", "program": "dft", "energy_above_hull_meV_per_atom": 69, "magnetic_order": "none"}, "notes_on_the_results": {"notes": ["The plasma frequency is 3.11 eV along a, 3.08 along b and 2.34 along c, with a root mean square of 2.87. On their own k-mesh, these sums have 0.80 states per eV and atom at the Fermi level.", "The resistivity times λ is 13.1 × 10⁻¹⁶ Ω m² along b, 14.2 along a and 23.5 along c, with a harmonic mean of 15.8.", "The remaining notes are on the crystal's structure and ground state.", "Another structure of this formula, one built by analogy with a form of Ti₃Pd, in space group Pm-3n, lies 38 meV per atom below the crystal."]}, "run_times": {"this_property": ["r²SCAN single point with band energies (8 atoms, 336 k-points, bands at 112 k-points): 20 s on 4 vCPUs (Intel Xeon).", "r²SCAN single point with band energies, 2 runs (8 atoms, 336 k-points): 14 s (bands at 320 k-points) and 15 s (bands at 275 k-points) on 16 vCPUs (Intel Xeon).", "BoltzTraP2, band interpolation and Boltzmann transport, 2 runs (8 atoms, 7 bands): 4 s (112 irreducible k-points) and 5 s (275 irreducible k-points) on 4 vCPUs (AMD EPYC).", "Together these used 9.7 vCPU-minutes."]}}